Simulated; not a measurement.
{"formula": "Tb(HSeO3)(SeO3)·2H2O", "space_group": "P2_12_12_1", "property": "Bader charges", "method": {"name": "r²SCAN+rVV10, with Bader's analysis of the density", "program": "our DFT code", "known_error": "In our tests on ten compounds of lanthanides with 4f in the core, our DFT code's charge on the lanthanide was 0.03 to 0.08 e higher than VASP's, and no other element's differed by more."}, "notes": ["Sites are numbered by element in the order of the structure's list, and are given only where an element's atoms differ by 0.05 e or more.", "A Bader charge is not an oxidation state: in a salt it's usually smaller, and in an alloy it also counts how the atoms share the space.", "Our own script averages the atoms' charges, and gives any maximum of the density on a bond between two like atoms of a non-metal or metalloid to those atoms.", "The remaining notes are on the crystal's structure and ground state.", "Tb is calculated as trivalent, with its 4f electrons held in the core, so their moment and levels are left out. Its PAW file is pslibrary's, regenerated with an added f projector that was set by agreement with VASP.", "Tb's filled 4f level can really lie above the anions' bands, and narrow the gap greatly.", "The gap in r²SCAN+rVV10 is usually too narrow, unless a real 4f level lies inside it."], "structure": {"cell": {"a": 6.574, "b": 6.891, "c": 15.917}, "sites": [["Tb", "4a", 0.1234, 0.1175, 0.2839], ["H", "4a", 0.0237, 0.4265, 0.4022], ["H", "4a", -0.1897, 0.6686, 0.549], ["H", "4a", 0.046, 0.2524, 0.604], ["H", "4a", 0.1042, 0.2585, 0.4633], ["H", "4a", 0.1806, 0.0754, 0.5835], ["Se", "4a", 0.1303, 0.3238, 0.0754], ["Se", "4a", 0.153, 0.3778, 0.7731], ["O", "4a", 0.0315, 0.8885, 0.8006], ["O", "4a", 0.1039, 0.9067, 0.4011], ["O", "4a", 0.0617, 0.2083, 0.9804], ["O", "4a", 0.1076, 0.3098, 0.4049], ["O", "4a", 0.0858, 0.1666, 0.5582], ["O", "4a", 0.1462, 0.1206, 0.1358], ["O", "4a", 0.1922, 0.7989, 0.2339], ["O", "4a", 0.187, 0.4397, 0.2408]], "relaxed_in": "r²SCAN+rVV10", "starting_structure": "a calculated one from the Materials Project"}, "values": {"mean_charges_e": {"Tb": 2.3, "H": 0.63, "Se": 2.1, "O": -1.21}, "charges_of_unlike_sites_e": {"H1": 0.63, "H2": 0.65, "H3": 0.62, "H4": 0.66, "H5": 0.61, "O1": -1.19, "O2": -1.18, "O3": -1.15, "O4": -1.29, "O5": -1.24, "O6": -1.19, "O7": -1.2, "O8": -1.22}, "mean_basin_volumes_Å3": {"Tb": 13.2, "H": 1.7, "Se": 16.3, "O": 15.7}}, "ground_state": {"method": "r²SCAN+rVV10", "program": "our DFT code", "energy_above_hull_meV_per_atom": 0, "magnetic_order_without_4f_moments": "none"}, "run_times": {"this_property": ["Our DFT code, r²SCAN+rVV10 single point with Bader charges (64 atoms, 60 k-points): 70 s on 16 vCPUs (AMD EPYC)."]}}